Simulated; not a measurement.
{"series": "Exchange of hydroxide, oxide or water for HF, to give V(V) with 2 × fluoride, at a net charge of q", "what_changes": "the net charge q, by protons", "about": "These values are gathered from the members' own records, and the series may have further members that aren't given here. A pair of members is compared in the methods that have both. The methods disagree on it if two put it in opposite orders, each by more than any stated margin, and it's otherwise too close to tell if one is within that margin. Signs are counted likewise. A percentage is null where the mean size is within the margin. Agreement between methods doesn't show that they're right.", "quantities": [{"quantity": "log₁₀ K of exchange, with 12 outer waters", "methods_and_checks": ["Single points in def2-TZVPD and SMD water, with any CCSD(T) in a local approximation (DLPNO) and near its basis limit, on B3LYP-D4's structures and vibrations of the lowest forms that a learned potential proposed, at 25 °C. Any CCSD(T) has ωB97M-V's outer waters. All methods share their arrangements, which scatter by about 6 kJ/mol a solute, so small differences between members may be chance. We found too few measured constants of this sort to check it. As a rough guide, this is the check of our binding constants. Against 553 binding constants that were measured, or follow from measured constants, ωB97M-V's values with 12 outer waters were 2.5 powers of ten off on average (50% of their mean size), with a mean error of +1.8.", "The local approximation can err more for a metal's oxo ions than for other species. On seven such reactions it was within 0.04 eV of canonical CCSD(T) for four, and off by 1.0, 2.2 and 2.3 powers of ten for the rest, the last being for HMnO₄'s pKa with no outer waters, which it puts at −2.0 against the canonical −4.3 (about 50% off)."], "members": [{"member": "q = +1", "note": "[VOF(OH)(H₂O)₃]⁺ + HF ⇌ [VOF₂(H₂O)₃]⁺ + H₂O.", "ωB97M-V": 1.6, "PBE0-D3(BJ)": 2.0, "r²SCAN-D4": 1.3, "CCSD(T)": 1.0}, {"member": "q = 0", "note": "[VOF(OH)₂] + HF + H₂O ⇌ [VOF₂(OH)(H₂O)₂]. Its record lists a doubt.", "ωB97M-V": 1.9, "PBE0-D3(BJ)": -3.5, "r²SCAN-D4": -0.7, "CCSD(T)": 2.5}, {"member": "q = −1", "note": "[VO₂F(OH)]⁻ + HF ⇌ [VO₂F₂]⁻ + H₂O. Its record lists a doubt.", "ωB97M-V": 1.3, "PBE0-D3(BJ)": -0.4, "r²SCAN-D4": -0.7, "CCSD(T)": 1.1}], "agreement": {"margin": 0.5, "all methods": {"on_each_member's_sign": {"agree": 1, "disagree": 2}, "on_each_pair's_order": {"agree": 0, "disagree": 2, "too_close_to_tell": 1}}, "PBE0-D3(BJ) against ωB97M-V": {"on_each_member's_sign": {"agree": 1, "disagree": 1, "too_close_to_tell": 1}, "on_each_pair's_order": {"agree": 0, "disagree": 1, "too_close_to_tell": 2}, "mean_difference": -2.23, "mean_absolute_difference_as_percent_of_the_mean_size": 156.2, "mean_absolute_difference_in_changes_between_members_as_percent_of_their_mean_size": null}, "r²SCAN-D4 against ωB97M-V": {"on_each_member's_sign": {"agree": 1, "disagree": 2}, "on_each_pair's_order": {"agree": 0, "disagree": 0, "too_close_to_tell": 3}, "mean_difference": -1.63, "mean_absolute_difference_as_percent_of_the_mean_size": 102.1, "mean_absolute_difference_in_changes_between_members_as_percent_of_their_mean_size": null}, "CCSD(T) against ωB97M-V": {"on_each_member's_sign": {"agree": 3, "disagree": 0}, "on_each_pair's_order": {"agree": 1, "disagree": 0, "too_close_to_tell": 2}, "mean_difference": -0.0667, "mean_absolute_difference_as_percent_of_the_mean_size": 29.2, "mean_absolute_difference_in_changes_between_members_as_percent_of_their_mean_size": null}}}, {"quantity": "log₁₀ K of exchange, with no outer waters", "methods_and_checks": ["Single points in def2-TZVPD and SMD water, with any CCSD(T) in a local approximation (DLPNO) and near its basis limit, on B3LYP-D4's structures and vibrations of the lowest forms that a learned potential proposed, at 25 °C. Each species' form was chosen by ωB97M-V, allowing for outer waters, and so needn't be its lowest without them, or in another method. We found too few measured constants of this sort to check it. As a rough guide, this is the check of our binding constants. Against 553 binding constants that were measured, or follow from measured constants, ωB97M-V's values with no outer waters were 9.3 powers of ten off on average (185% of their mean size), with a mean error of +9.3.", "The local approximation can err more for a metal's oxo ions than for other species. On seven such reactions it was within 0.04 eV of canonical CCSD(T) for four, and off by 1.0, 2.2 and 2.3 powers of ten for the rest, the last being for HMnO₄'s pKa with no outer waters, which it puts at −2.0 against the canonical −4.3 (about 50% off)."], "members": [{"member": "q = +1", "note": "[VOF(OH)(H₂O)₃]⁺ + HF ⇌ [VOF₂(H₂O)₃]⁺ + H₂O.", "ωB97M-V": 0.9, "PBE0-D3(BJ)": 0.7, "r²SCAN-D4": 1.3, "LC-ωPBE-D3(BJ)": 1.5, "CCSD(T)": 0.4}, {"member": "q = 0", "note": "[VOF(OH)₂] + HF + H₂O ⇌ [VOF₂(OH)(H₂O)₂]. Its record lists a doubt.", "ωB97M-V": 2.0, "PBE0-D3(BJ)": 0.3, "r²SCAN-D4": 3.9, "LC-ωPBE-D3(BJ)": 0.8, "CCSD(T)": 2.7}, {"member": "q = −1", "note": "[VO₂F(OH)]⁻ + HF ⇌ [VO₂F₂]⁻ + H₂O. Its record lists a doubt.", "ωB97M-V": 6.5, "PBE0-D3(BJ)": 6.3, "r²SCAN-D4": 6.8, "LC-ωPBE-D3(BJ)": 7.2, "CCSD(T)": 6.3}], "agreement": {"margin": 0.5, "all methods": {"on_each_member's_sign": {"agree": 1, "disagree": 0, "too_close_to_tell": 2}, "on_each_pair's_order": {"agree": 2, "disagree": 1}}, "PBE0-D3(BJ) against ωB97M-V": {"on_each_member's_sign": {"agree": 2, "disagree": 0, "too_close_to_tell": 1}, "on_each_pair's_order": {"agree": 2, "disagree": 0, "too_close_to_tell": 1}, "mean_difference": -0.7, "mean_absolute_difference_as_percent_of_the_mean_size": 22.3, "mean_absolute_difference_in_changes_between_members_as_percent_of_their_mean_size": 26.8}, "r²SCAN-D4 against ωB97M-V": {"on_each_member's_sign": {"agree": 3, "disagree": 0}, "on_each_pair's_order": {"agree": 3, "disagree": 0}, "mean_difference": 0.867, "mean_absolute_difference_as_percent_of_the_mean_size": 27.7, "mean_absolute_difference_in_changes_between_members_as_percent_of_their_mean_size": 28.6}, "LC-ωPBE-D3(BJ) against ωB97M-V": {"on_each_member's_sign": {"agree": 3, "disagree": 0}, "on_each_pair's_order": {"agree": 2, "disagree": 1}, "mean_difference": 0.0333, "mean_absolute_difference_as_percent_of_the_mean_size": 26.6, "mean_absolute_difference_in_changes_between_members_as_percent_of_their_mean_size": 33.9}, "CCSD(T) against ωB97M-V": {"on_each_member's_sign": {"agree": 2, "disagree": 0, "too_close_to_tell": 1}, "on_each_pair's_order": {"agree": 3, "disagree": 0}, "mean_difference": 0.0, "mean_absolute_difference_as_percent_of_the_mean_size": 14.9, "mean_absolute_difference_in_changes_between_members_as_percent_of_their_mean_size": 21.4}}}, {"quantity": "the product's shortest bond from the centre to that ligand, in Å", "methods_and_checks": ["B3LYP-D4 in C-PCM water, with no outer waters. Each species' form was chosen by ωB97M-V, allowing for outer waters, and so needn't be its lowest without them, or in another method."], "members": [{"member": "q = +1", "note": "In [VOF₂(H₂O)₃]⁺.", "B3LYP-D4": 1.757}, {"member": "q = 0", "note": "In [VOF₂(OH)(H₂O)₂].", "B3LYP-D4": 1.813}, {"member": "q = −1", "note": "In [VO₂F₂]⁻.", "B3LYP-D4": 1.796}]}]}